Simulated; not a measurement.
{"series": "hfac* → CF3CCHC(CF3)O* + O* (hfac is hexafluoroacetylacetonate, C5HO2F6), on the clean faces of conductors", "what_changes": "the face", "about": "These values are gathered from the members' own records, and the series may have further members that aren't given here. A pair of members is compared in the methods that have both. The methods disagree on it if two put it in opposite orders, each by more than any stated margin, and it's otherwise too close to tell if one is within that margin. Signs are counted likewise. A percentage is null where the mean size is within the margin. Agreement between methods doesn't show that they're right.", "quantities": [{"quantity": "the reaction's energy, in eV", "methods_and_checks": ["Plane-wave PAW DFT. rev-vdW-DF2 made the structures and vibrations, from starts that learned potentials proposed, and r²SCAN+rVV10, optB88-vdW and RPBE are single points on those structures. optB88-vdW is close kin to rev-vdW-DF2, so their agreement shows little, and RPBE has no dispersion, so it binds large fragments too weakly. A star marks what is adsorbed. Each fragment is alone in its cell on a clean face, where a film that grows is crowded and rough. Energies are electronic, with no zero-point energy unless they say so. Against 9 binding energies of H, O and small molecules on Ru, Rh and Ir, derived from measurements, the mean absolute error was 0.33 eV (29% of the mean size) in rev-vdW-DF2, 0.49 (43%) in r²SCAN+rVV10, 0.33 (29%) in optB88-vdW and 0.29 (25%) in RPBE. In rev-vdW-DF2, all of them were too strong. RPBE's error is mostly that of NH₃ and two alkanes, which it binds too weakly or not at all. In rev-vdW-DF2, 7 differences between them of over 0.2 eV (0.61 on average) were 25% off, and 100% had the right sign. So rev-vdW-DF2 missed our pass mark (0.2 eV and 25%, with differences under 50% off and 85% right in sign). Trends between faces are barely tested. No measured case had a halogen, a precursor or a large ligand, or was on Mo or a compound."], "members": [{"member": "θ-CuAl₂(001)", "note": "hfac* moves an atom of the slab by 0.89 Å, so it doesn't simply lie on the face as that was cut. CF3CCHC(CF3)O* moves an atom of the slab by 0.78 Å, so it doesn't simply lie on the face as that was cut.", "rev-vdW-DF2": -1.23, "r²SCAN+rVV10": -1.44, "optB88-vdW": -1.3, "RPBE": -1.35}, {"member": "θ-CuAl₂(101)", "note": "hfac* moves an atom of the slab by 0.81 Å, so it doesn't simply lie on the face as that was cut.", "rev-vdW-DF2": -1.4, "r²SCAN+rVV10": -1.34, "optB88-vdW": -1.56, "RPBE": -1.53}], "agreement": {"margin": 0.05, "all methods but RPBE": {"on_each_member's_sign": {"agree": 2, "disagree": 0}, "on_each_pair's_order": {"agree": 0, "disagree": 1}}, "all methods": {"on_each_member's_sign": {"agree": 2, "disagree": 0}, "on_each_pair's_order": {"agree": 0, "disagree": 1}}, "r²SCAN+rVV10 against rev-vdW-DF2": {"on_each_member's_sign": {"agree": 2, "disagree": 0}, "on_each_pair's_order": {"agree": 0, "disagree": 1}, "mean_difference": -0.075, "mean_absolute_difference_as_percent_of_the_mean_size": 10.3, "mean_absolute_difference_in_changes_between_members_as_percent_of_their_mean_size": 158.8}, "optB88-vdW against rev-vdW-DF2": {"on_each_member's_sign": {"agree": 2, "disagree": 0}, "on_each_pair's_order": {"agree": 1, "disagree": 0}, "mean_difference": -0.115, "mean_absolute_difference_as_percent_of_the_mean_size": 8.7, "mean_absolute_difference_in_changes_between_members_as_percent_of_their_mean_size": 52.9}, "RPBE against rev-vdW-DF2": {"on_each_member's_sign": {"agree": 2, "disagree": 0}, "on_each_pair's_order": {"agree": 1, "disagree": 0}, "mean_difference": -0.125, "mean_absolute_difference_as_percent_of_the_mean_size": 9.5, "mean_absolute_difference_in_changes_between_members_as_percent_of_their_mean_size": 5.9}}}, {"quantity": "the barrier, as the rise from the reactants to the highest of them, the top and the products, in eV", "methods_and_checks": ["Plane-wave PAW DFT. rev-vdW-DF2 made the structures and vibrations, from starts that learned potentials proposed, and r²SCAN+rVV10, optB88-vdW and RPBE are single points on those structures. optB88-vdW is close kin to rev-vdW-DF2, so their agreement shows little, and RPBE has no dispersion, so it binds large fragments too weakly. A star marks what is adsorbed. Each fragment is alone in its cell on a clean face, where a film that grows is crowded and rough. Energies are electronic, with no zero-point energy unless they say so. Against 15 barriers of small molecules on Ru, Rh, Ir and NiAl, derived from measurements (three are those of functionals that match molecular beams, one of them RPBE), the mean absolute error was 0.41 eV (46% of the mean size) in rev-vdW-DF2, 0.50 (55%) in r²SCAN+rVV10, 0.35 (39%) in optB88-vdW and 0.16 (18%) in RPBE. On average rev-vdW-DF2 put the 7 from the gas 0.56 eV (77%) too low, the 5 splittings on the surface 0.29 eV (31%) too low and the 3 recombinations 0.28 eV (22%) too high. In rev-vdW-DF2, 29 differences between them of over 0.2 eV (0.87 on average) were 58% off, and 86% had the right sign. So rev-vdW-DF2 missed our pass mark (0.2 eV and 25%, with differences under 50% off and 85% right in sign). RPBE met it. Trends between faces are barely tested. No measured case had a halogen, a precursor or a large ligand, or was on Mo or a silicide."], "members": [{"member": "θ-CuAl₂(001)", "note": "hfac* moves an atom of the slab by 0.89 Å, so it doesn't simply lie on the face as that was cut. CF3CCHC(CF3)O* moves an atom of the slab by 0.78 Å, so it doesn't simply lie on the face as that was cut. The top moves an atom of the slab by 1.01 Å, so it doesn't simply lie on the face as that was cut.", "rev-vdW-DF2": 0.22, "r²SCAN+rVV10": 0.23, "optB88-vdW": 0.18, "RPBE": 0.21}, {"member": "θ-CuAl₂(101)", "note": "Further bonds part past its top. hfac* moves an atom of the slab by 0.81 Å, so it doesn't simply lie on the face as that was cut.", "rev-vdW-DF2": 0.42, "r²SCAN+rVV10": 0.51, "optB88-vdW": 0.36, "RPBE": 0.56}], "agreement": {"margin": 0.05, "all methods but RPBE": {"on_each_member's_sign": {"agree": 2, "disagree": 0}, "on_each_pair's_order": {"agree": 1, "disagree": 0}}, "all methods": {"on_each_member's_sign": {"agree": 2, "disagree": 0}, "on_each_pair's_order": {"agree": 1, "disagree": 0}}, "r²SCAN+rVV10 against rev-vdW-DF2": {"on_each_member's_sign": {"agree": 2, "disagree": 0}, "on_each_pair's_order": {"agree": 1, "disagree": 0}, "mean_difference": 0.05, "mean_absolute_difference_as_percent_of_the_mean_size": 15.6, "mean_absolute_difference_in_changes_between_members_as_percent_of_their_mean_size": 40.0}, "optB88-vdW against rev-vdW-DF2": {"on_each_member's_sign": {"agree": 2, "disagree": 0}, "on_each_pair's_order": {"agree": 1, "disagree": 0}, "mean_difference": -0.05, "mean_absolute_difference_as_percent_of_the_mean_size": 15.6, "mean_absolute_difference_in_changes_between_members_as_percent_of_their_mean_size": 10.0}, "RPBE against rev-vdW-DF2": {"on_each_member's_sign": {"agree": 2, "disagree": 0}, "on_each_pair's_order": {"agree": 1, "disagree": 0}, "mean_difference": 0.065, "mean_absolute_difference_as_percent_of_the_mean_size": 23.4, "mean_absolute_difference_in_changes_between_members_as_percent_of_their_mean_size": 75.0}}}]}